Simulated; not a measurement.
{"formula": "La2Ni2Ga", "space_group": "Immm", "property": "orbital make-up of the electronic states", "method": {"name": "r²SCAN, with Löwdin's projections of the states", "program": "our DFT code", "known_error": "In our tests on 61 crystals, our DFT code and VASP agreed within 0.05 eV on a centre and 1 point on a share nine times in ten, but another choice of orbitals often changes a share by 10 to 60% of itself, and typically moves a centre by 0.1 eV, or by 0.3 for an early metal's d and 0.7 for a metal's p."}, "notes": ["Our DFT code projects the states on free atoms' orbitals, made orthogonal by Löwdin's method, and our own script averages over energy, so counts and shares are approximate.", "A shell's centre is the mean energy of the middle 80% of its filled states, over all its element's atoms, and its marks are the means around their 10% and 90% points. Its count includes its share of the bonds, so a formally empty shell has one too.", "Energies are from the Fermi level, and states are counted down to −12 eV, or −17 for La 5d, Ga 4s and Ga 4p. A shell may have gaps between its marks, so its centre is a mean and needn't be a level. Weight in a distant band can pull a mark far out, and the centre too.", "Densities of states are of both spins, and are converged to about 5%, except beside narrow peaks and in dips. Those at the Fermi level are averaged over about 0.1 eV, so beside a steep edge they take in its tail.", "The rest of the states lies in shells that aren't named, such as most elements' outer s, or in no orbital, as between the atoms. Most metals' empty p shells aren't projected on, so their neighbours' counts and shares take in part of that weight.", "The d shell of La is wide enough to take in part of the neighbours' states, so its weight in the filled states and at the Fermi level can be too high.", "The f shell of La is empty in the free atom, so its count is mixed in from other states, and its weight in the filled states and at the Fermi level depends much on the projection."], "caution": "The crystal's structure or ground state is in some doubt; see the notes after the results.", "values": {"filled_shells": {"La 5d": {"electrons_per_atom": 2.3, "centre_eV": -2.1, "lower_mark_eV": -5.3, "upper_mark_eV": -0.3}, "La 4f": {"electrons_per_atom": 0.2, "centre_eV": -1.46, "lower_mark_eV": -3.1, "upper_mark_eV": -0.2}, "Ni 3d": {"electrons_per_atom": 8.9, "centre_eV": -1.8, "lower_mark_eV": -2.6, "upper_mark_eV": -1.0}, "Ga 4s": {"electrons_per_atom": 1.2, "centre_eV": -6.57, "lower_mark_eV": -7.2, "upper_mark_eV": -3.4}, "Ga 4p": {"electrons_per_atom": 2.3, "centre_eV": -2.15, "lower_mark_eV": -4.1, "upper_mark_eV": -0.3}}, "states_at_the_fermi_level_per_eV_per_atom": 0.7, "mean_states_per_eV_per_atom_in_ranges_from_the_fermi_level": {"−1.5 to 0 eV": 1.04, "−0.3 to 0 eV": 0.84, "0 to 0.3 eV": 0.61, "0 to 1.5 eV": 0.85}, "shares_at_the_fermi_level_percent": {"La 5d": 40, "Ni 3d": 26, "Ga 4p": 18, "La 4f": 6, "Ga 4s": 1, "the rest": 9}, "states_at_the_fermi_level_per_eV_per_atom_of_its_element": {"La 5d": 0.7, "La 4f": 0.098, "Ni 3d": 0.46, "Ga 4s": 0.021, "Ga 4p": 0.63}}, "structure": {"cell": {"a": 4.353, "b": 5.474, "c": 8.588}, "sites": [["La", "4i", 0, 0, 0.2997], ["Ni", "4g", 0, 0.2544, 0], ["Ga", "2b", 0, 0.5, 0.5]], "relaxed_in": "r²SCAN", "starting_structure": "a calculated one from the Alexandria database"}, "ground_state": {"method": "r²SCAN", "program": "our DFT code", "energy_above_hull_meV_per_atom": 24, "magnetic_order": "none"}, "notes_on_the_results": {"notes": ["Within 1.5 eV of the Fermi level the density of states, per eV and atom and averaged over about 0.1 eV, is highest (1.93) at the lower end of that range. Within 1.5 eV of the Fermi level it is lowest (0.55) at +0.25 eV.", "The remaining notes are on the crystal's structure and ground state.", "Another structure of this formula, one from Alexandria in space group C2/c, lies 11 meV per atom below the crystal."]}, "run_times": {"this_property": ["Our DFT code, r²SCAN single point with density of states (5 atoms, 9×9×9 k-mesh, 17×17×17 k-mesh for the density of states): 23 s on 16 vCPUs (AMD EPYC)."]}}